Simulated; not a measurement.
{"formula": "Si3N4", "space_group": "P6_3/m", "property": "point defect", "of": {"defect": "Zn on Si's site"}, "method": {"name": "r²SCAN supercell at one k-point, searched from several starting structures in PBEsol, corrected for its size, and set against HSE06's band edges, with the energies of the states that are stable or nearly so from a larger supercell of 168 atoms", "program": "VASP 6.6.1, with our DFT code for the band edges and the permittivity, and pydefect 0.10.1 for the correction", "known_error": "This sort of defect wasn't checked systematically, but donors' levels deeper than 0.1 eV were 0.4 eV from measured ones on average, and anion vacancies' 0.6 eV; formation energies were 0.5 eV off for Schottky and Frenkel pairs, nearly all in halides, and a like calculation of neutral oxygen vacancies was 0.8 eV off; those tests had no larger supercell."}, "notes": ["The remaining notes are on the crystal's structure and ground state.", "The gap in r²SCAN is typically 20 to 30% too narrow, by our tests."], "caution": "Some of these results are doubtful; see the notes after them.", "structure": {"cell": {"a": 7.606, "c": 2.906}, "sites": [["Si", "6h", 0.1755, 0.4061, 0.25], ["N", "2c", "1/3", "2/3", 0.25], ["N", "6h", 0.3303, 0.2991, 0.25]], "relaxed_in": "r²SCAN", "starting_structure": "a measured one from the Crystallography Open Database"}, "values": {"host_band_gap_eV": 5.77, "stable_charges": [0, -1, -2], "further_charges_may_be_stable": true, "transition_levels": [{"charges": "0/-1", "above_valence_band_eV": 1.03, "below_conduction_band_eV": 4.74}, {"charges": "-1/-2", "above_valence_band_eV": 1.73, "below_conduction_band_eV": 4.04}], "formation_energy_with_fermi_level_at_valence_band_top_eV": {"+1": 5.3, "0": 4.91, "-1": 5.94, "-2": 7.67}, "formation_energy_with_fermi_level_in_mid_gap_eV": 1.9, "growth_for_these_energies": {"favours_the_defect": "most", "chemical_potentials_from_elements_at_0_K_eV": {"Zn": -0.19, "Si": -1.62}, "in_equilibrium_with": ["N₂ gas at 1000 K and 1 bar", "solid ZnSiN₂ from the Materials Project"]}, "unpaired_electrons": {"0": 2, "-1": 1, "-2": 0}, "capture_of_a_carrier": {"charge_before": -1, "captures": "electron", "zero_phonon_line_eV": 4.04, "relaxation_energy_eV": 0.75, "mean_phonon_energy_meV": 95, "huang_rhys_factor": 7.9, "classical_barrier_to_nonradiative_capture_eV": 3.61, "emission_peak_if_radiative_eV": 3.29, "emission_width_at_300_K_eV": 0.65}}, "ground_state": {"method": "r²SCAN", "program": "our DFT code", "energy_above_hull_meV_per_atom": 0, "magnetic_order": "none"}, "notes_on_the_results": {"notes": ["Charges from +2 to −2 were calculated, in a supercell of 84 atoms whose images lie 9.6 Å apart. There, at one mean-value k-point, away from Γ, VASP relaxed 29 defect structures with PBEsol, and then, with r²SCAN, the best at each charge that the defect held. A relaxation stops, often at its first step in the second functional, once it is predicted to gain under 4 meV more in the first or 8 meV in the second, and that gain is counted. One that runs out of steps may have up to 50 meV left. The size correction (after Kumagai and Oba) uses a static permittivity of 7.7.", "Aligned by the mean electrostatic potential, HSE06's valence-band top lies 0.68 eV below r²SCAN's, and its conduction-band bottom 0.11 eV above r²SCAN's, whose gap is 4.98 eV with the supercell's settings. Unless it is said below, a deep level stays put while those edges move, so its depth changes by that edge's shift.", "With r²SCAN, VASP also relaxed the states that are stable or nearly so in a larger supercell, of 168 atoms whose images lie 13.2 Å apart, and corrected them likewise. That changed their energies by −0.05 eV at 0, 0.00 eV at −1 and +0.01 eV at −2. The results include those changes, while the structures, the relaxation that follows a capture and any other state's energy are the first cell's. Counting from the valence-band top, the first cell alone gave (0/−1) at 0.98 eV; (−1/−2) at 1.72 eV.", "No positive state was found to be stable in the gap (though the crossing (+1/0) lies only 0.40 eV inside the valence band).", "At a charge of −2, it has 4 N at 1.93 Å, where Si had 4 N at 1.73 Å. At a charge of −1, with one unpaired electron and 60% of the atoms' spin on one N, it has 4 N at 1.90 to 1.96 Å, where Si had 4 N at 1.73 Å. At a charge of 0, with two unpaired electrons and 47% of the atoms' spin on two N, it has 4 N at 1.89 to 1.95 Å, where Si had 4 N at 1.73 Å.", "At a charge of −1 the defect can capture an electron from the conduction-band bottom, which frees 4.04 eV. The atoms then move, by 0.9 amu^½ Å in mass-weighted distance, and give 0.75 eV to phonons, so the emission peaks at 3.29 eV. Of that relaxation, 0.25 eV is the correction for the cell's size, mostly for the ions' polarisation beyond it. The motion and its forces are only those within the cell. By the forces that set off that motion, the phonons' mean energy is 95 meV, and so the Huang–Rhys factor is 7.9. That makes the band 0.63 eV wide at half its height in the cold, and 0.65 eV at 300 K. The two states' parabolas cross 3.6 eV up, which is the classical barrier to capture without light. Any error in HSE06's gap passes into these energies. Stiff modes rule the phonons' mean energy, so the Huang–Rhys factor is a lower bound. The electron is taken from its band's edge, though by this method it first traps itself in this crystal, by perhaps 0.28 eV, which would lower the zero-phonon line by as much. In our tests in GaN, this method's emission peaks were 0.15 to 0.9 eV too low.", "With the Fermi level at the valence-band top, the formation energy is 6.58 eV at a charge of +2. By these runs that charge is never stable, and in a larger cell the defect may not keep it.", "N₂ is taken as no richer than at 1000 K and 1 bar, and all else is at 0 K. With the Fermi level less than 1.94 eV below the conduction-band bottom its energy is below zero, so it would form until it had pushed the Fermi level back.", "At a charge of +1, where it isn't stable, the last carriers may be the band's own, which only so small a cell holds near the defect. No charge more negative than −2 was calculated, so any level at which this Zn takes electrons into its own s shell is missing. Each charge's spin was chosen at a k-point that splits degenerate levels, and in PBEsol unless another came close there, so a higher one may be the true one. Only the nearest neighbours are listed, so longer bonds may be left out. HSE06 often makes so wide a gap too narrow, by a few tenths of an eV or, in the widest, by over 2 eV, so levels may lie further from one edge or both than is given, and one just inside the true gap may be missed. The edges' error also passes into the formation energies of charged states, and of those with a shallow or localised carrier.", "The functionals r²SCAN, HSE06 and DD-RSH-CAM agree that this defect can turn negative (an acceptor level), and that it is stable at a charge of 0, −1 and −2. A level counts here however deep it is, and needn't dope the crystal. Further charges may be stable in each. Of the levels that can be compared, (0/−1) differs most: r²SCAN, HSE06 and DD-RSH-CAM put it 18%, 13% and 21% of the way up their gaps, and differ by 8% of the gap. These results aren't independent: each hybrid starts from r²SCAN's structures and spins and tries no other charge, and r²SCAN takes HSE06's band edges.", "Across a series of dopants on Si's site in this crystal, r²SCAN, HSE06 and DD-RSH-CAM mostly agree on the trend of the levels that all three give as values. Among 17 dopants, 121 pairs of those levels have the same charges and lie at least 5% of the gap apart in some functional, and all three put 120 of these pairs in the same order. That leaves out any level that one of them doesn't settle, on which they may agree less. On whether a dopant can turn positive, negative, both or neither anywhere in the gap, they agree for 11 of the 12 whose stable charges all three give."]}, "run_times": {"this_property": ["Our DFT code, r²SCAN single point (14 atoms, 72 k-points): 5 s on 4 vCPUs (AMD EPYC).", "Our DFT code, HSE06 single point with band energies (14 atoms, 63 k-points, bands at 6 k-points): 34 s on 16 vCPUs (AMD EPYC).", "Our DFT code, r²SCAN single point with band energies (14 atoms, 160 k-points, bands at 4 k-points): 6 s on 4 vCPUs (AMD EPYC).", "Our DFT code, r²SCAN DFPT Γ-point phonons, permittivity and Born charges with their ground state (14 atoms, 72 k-points, further k-points of its own for the field's response): 18 s on 16 vCPUs (AMD EPYC).", "pydefect, finite-size charge corrections, 28 runs: 2 to 4 s each on 4 vCPUs, summing to 74 s.", "Its runs, timed or not, include those on the perfect crystal, and any on an element, but not those behind its hull of competing phases."]}}